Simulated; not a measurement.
{"step": "CH3NHCH* → CH3NHC* + H*", "face": "MnP-type RhSi(011)", "about": "Part of a network of reactions for the thermal atomic layer deposition of RhSi on itself. The slab was cut from the crystal at rev-vdW-DF2's lattice (a = 5.570, b = 3.107, c = 6.393 Å), and is 7.0 Å thick, with its lowest 50% of atoms held and Si outermost. In rev-vdW-DF2 it had the lowest surface energy of 38 endings of 9 low-index faces that aren't polar, each in its smallest cell, at chemical potentials midway between those of the film's equilibria with its two neighbouring solids. In rev-vdW-DF2's tests of this slab with Cl, CO and an adatom, a finer k-mesh than the energies' moved an energy of adsorption by up to 0.02 eV (1.2%), and more held layers by 0.05 eV (3.8%), where the percentages are of those energies' mean size. The film is taken to be this form of the crystal, though it may grow in another, or be amorphous.", "method": "Plane-wave PAW DFT in our DFT code. rev-vdW-DF2 made the structures and vibrations, from starts that learned potentials proposed, and r²SCAN+rVV10, optB88-vdW and RPBE are single points on those structures. optB88-vdW is close kin to rev-vdW-DF2, so their agreement shows little, and RPBE has no dispersion, so it binds large fragments too weakly. A star marks what is adsorbed. Each fragment is alone in its cell on a clean face, where a film that grows is crowded and rough. Energies are electronic, with no zero-point energy unless they say so. The slab is Rh48Si48, with its lowest 48 atoms held, in a cell of 1.58 nm² by 25 Å, with a dipole correction. Its k-mesh is 2×2 shifted for structures and 2×2 shifted for energies, which are extrapolated from a Gaussian smearing of 0.2 eV. Each energy had a search for lower electronic states. rev-vdW-DF2's also tested for a magnet, and the other methods have spin only where it found one. Wavenumbers are with the slab held still, so by the reduced mass the stretch of a bond to one of its atoms is too low, by up to about half where that atom is much the lighter. Reactants and products are each at their lowest found, and apart, from runs that aren't among those timed here. Atoms count as bonded within 1.22 times the sum of their covalent radii plus 0.1 Å, and hollows of different stacking aren't told apart.", "search": "The learned potential PET-MAD began 18 scans and 40 guesses with the bonds half made, and refined the lowest, which it also tried at 24 other places. Another learned potential climbed from 32 copies of the lowest tops. DFT tried 4 of the lowest paths, and a lower one may exist. Moves between sites and conformers are taken to be faster than the step. One calculator jumped between all these structures, which is the likely cause of any warning on its trajectory's energy.", "known_errors": ["Against 15 barriers of small molecules on Ru, Rh, Ir and NiAl, derived from measurements (three are those of functionals that match molecular beams, one of them RPBE), the mean absolute error was 0.41 eV (46% of the mean size) in rev-vdW-DF2, 0.50 (55%) in r²SCAN+rVV10, 0.35 (39%) in optB88-vdW and 0.16 (18%) in RPBE. On average rev-vdW-DF2 put the 7 from the gas 0.56 eV (77%) too low, the 5 splittings on the surface 0.29 eV (31%) too low and the 3 recombinations 0.28 eV (22%) too high. In rev-vdW-DF2, 29 differences between them of over 0.2 eV (0.87 on average) were 58% off, and 86% had the right sign. So rev-vdW-DF2 missed our pass mark (0.2 eV and 25%, with differences under 50% off and 85% right in sign). RPBE met it. Trends between faces are barely tested. No measured case had a halogen, a precursor or a large ligand, or was on Mo or a silicide.", "A random 162 steps were searched again on PET-MAD alone, about three times as hard and from another seed. In rev-vdW-DF2 its top was over 0.1 eV lower (about 14% of a typical barrier) in 24, and that much higher in 11. Only 10 of the lower ones were converged saddles that lead to the products, and those were at most 0.5 eV lower.", "As a test of the program alone, VASP made r²SCAN+rVV10 single points on the same structures for 1099 steps of smaller fragments without spin. Its barriers differed from our DFT code's by a mean 0.004 eV (0.6% of their mean size), and by at most 0.03."], "outcome": "The top is a saddle that was converged on DFT's forces, with a negative curvature along its mode. DFT relaxations from its two sides gave the structures before and after it. Those could stop at 0.05 eV/Å, so either may be a shelf and no true minimum.", "top_above_the_reactants_eV": {"rev-vdW-DF2": 1.42, "r²SCAN+rVV10": 1.51, "optB88-vdW": 1.5, "RPBE": 1.53, "range": "0.11 eV, 7% of their mean size (0.09 eV without RPBE)"}, "reaction_energy_eV": {"rev-vdW-DF2": 0.54, "r²SCAN+rVV10": 0.51, "optB88-vdW": 0.53, "RPBE": 0.63, "range": "0.12 eV, 22% of their mean size (0.03 eV without RPBE)", "signs": "agree"}, "rates": {"about": "By transition-state theory, at kT/h over the highest in free energy of the top and the two sides, with no tunnelling, diffusion or count of equivalent paths. Where two fragments meet, a constant is per site, and is to be multiplied by both coverages. The adsorbate's atoms vibrate harmonically on a rigid slab, with imaginary modes and those under 50 cm⁻¹ raised to that, which understates the entropy of what is loosely bound.", "°C": [200, 300, 400], "forward": {"rev-vdW-DF2_zero_point_change_to_the_top_eV": -0.18, "rev-vdW-DF2_prefactor_over_the_top_at_300_°C_per_s": "6.5e+12", "log10_rate_constant_per_s": {"rev-vdW-DF2": [-0.4, 1.9, 3.6], "r²SCAN+rVV10": [-1.4, 1.2, 3.0], "optB88-vdW": [-1.3, 1.2, 3.0], "RPBE": [-1.6, 1.0, 2.8], "range": [1.2, 0.9, 0.8], "range_without_RPBE": [1.0, 0.7, 0.6]}}, "backward": {"rev-vdW-DF2_zero_point_change_to_the_top_eV": -0.09, "rev-vdW-DF2_prefactor_over_the_top_at_300_°C_per_s": "1.0e+13", "log10_rate_constant_per_s": {"rev-vdW-DF2": [4.5, 6.0, 7.1], "r²SCAN+rVV10": [3.3, 5.0, 6.3], "optB88-vdW": [3.5, 5.2, 6.4], "RPBE": [4.3, 5.9, 7.0], "range": [1.2, 1.0, 0.8], "range_without_RPBE": [1.2, 1.0, 0.8]}}}, "in_rev-vdW-DF2": {"apart": {"CH3NHCH*": "C to 1 Si", "CH3NHC*": "C to 1 Rh and 1 Si", "H*": "H to 1 Si"}, "along_the_path": {"before": {"eV_against_the_top_on_the_structures_mesh": -1.34, "parting_C1–H2_Å": 1.1, "bonded": "C to 1 Rh and 1 Si"}, "top": {"eV_against_the_top_on_the_structures_mesh": 0.0, "parting_C1–H2_Å": 1.51, "bonded": "C to 1 Rh and 1 Si; H to 1 Rh"}, "after": {"eV_against_the_top_on_the_structures_mesh": -0.47, "parting_C1–H2_Å": 2.37, "bonded": "C to 1 Rh and 1 Si; H to 2 Rh"}}, "at_the_top": {"bonds_to_the_slab_Å": {"C1–Si(s)": [1.87], "C1–Rh(s)": [2.08], "H2–Rh(s)": [1.83]}, "own_bonds_Å": {"C1–N3": 1.32, "N3–H4": 1.02, "N3–C5": 1.46, "C5–H6": 1.1, "C5–H7": 1.1, "C5–H8": 1.1}, "bader_charge_e": -0.46, "bader_charges_e": {"C1": -0.18, "H2": -0.0, "N3": -1.12, "H4": 0.4, "C5": 0.33, "H6": 0.05, "H7": 0.03, "H8": 0.04}, "work_function_eV": {"clean": 4.84, "with_it": 4.01}, "d_band_centre_of_the_bonded_atoms_when_clean_eV": -2.07, "largest_move_of_a_slab_atom_Å": 0.19, "wavenumbers_cm-1": "968i 43 99 109 189 268 338 451 553 642 704 980 1084 1130 1195 1344 1404 1417 1431 1500 2931 2990 3047 3417", "structure_Å": "C1 0.00 0.00 1.26; H2 0.93 -1.01 0.64; N3 -0.19 -0.37 2.51; H4 -0.28 0.36 3.22; C5 -0.35 -1.76 2.95; H6 0.38 -2.38 2.41; H7 -0.17 -1.82 4.03; H8 -1.35 -2.13 2.71; Rh(s) -0.45 -0.91 -0.55; Si(s) -0.18 1.52 0.18"}}, "run_times": ["a search for a fragment's poses with the learned potential PET-MAD (104 atoms): 1,566 s on 16 vCPUs (Intel Xeon).", "a search for a step's saddles with the learned potential PET-MAD (104 atoms): 2,231 s on 16 vCPUs (Intel Xeon).", "rev-vdW-DF2 search for a saddle and its ends in our DFT code, with the learned potential PET-MAD choosing the steps, 2 runs (104 atoms): 534 to 1,219 s each on 16 vCPUs (AMD EPYC).", "rev-vdW-DF2 relaxation of a slab in our DFT code (96 atoms): 34 s on 16 vCPUs (AMD EPYC).", "rev-vdW-DF2 single point on a slab in our DFT code, with a search for lower electronic states, 3 runs (96 to 104 atoms): 30 to 243 s each on 16 vCPUs (AMD EPYC).", "r²SCAN+rVV10 single point on a slab in our DFT code, with a search for lower electronic states, 2 runs (96 to 104 atoms): 138 to 408 s each on 16 vCPUs (AMD EPYC, Intel Xeon).", "optB88-vdW single point on a slab in our DFT code, with a search for lower electronic states, 2 runs (96 to 104 atoms): 26 to 58 s each on 16 vCPUs (AMD EPYC, Intel Xeon).", "RPBE single point on a slab in our DFT code, with a search for lower electronic states, 2 runs (96 to 104 atoms): 19 to 37 s each on 16 vCPUs (AMD EPYC).", "searches for saddles and their ends with a learned potential, and not DFT (104 atoms): 21 s on one shared H100.", "rev-vdW-DF2 force constants of an adsorbate by finite differences in our DFT code, 2 runs (104 atoms): 460 to 573 s each on 16 vCPUs (AMD EPYC)."]}